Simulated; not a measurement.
{"formula": "Sr2Ir3AuSn4", "space_group": "P-4m2", "property": "plasma frequency and Fermi velocity", "method": {"name": "r²SCAN", "program": "The DFT code and BoltzTraP2 26.3.1", "known_error": "In our tests on 28 metals, its plasma frequencies missed the measured ones by 13% in the median and were mostly too high, most of all in the magnets Fe and FeSn, at 1.7 and 2.6 times the measured."}, "notes": ["BoltzTraP2 interpolated the bands from 228 irreducible k-points. The sums over the Fermi surface are at 300 K, without spin–orbit coupling. The plasma frequency is Drude's, unscreened. All electrons are taken to have one mean free path λ, which isn't calculated. Correlations that make electrons heavier are left out."], "values": {"plasma_frequency_eV": 3.81, "rms_fermi_velocity_1e5_m_per_s": 4.59, "resistivity_times_mean_free_path_1e-16_ohm_m2": 16.4, "lowest_plasma_frequency_eV": 2.23, "highest_plasma_frequency_eV": 4.39, "resistivity_times_mean_free_path_along_best_axis_1e-16_ohm_m2": 12.6, "resistivity_times_mean_free_path_along_worst_axis_1e-16_ohm_m2": 42.1}, "structure": {"cell": {"a": 4.625, "c": 10.736}, "sites": [["Sr", "2g", 0, 0.5, 0.2482], ["Ir", "1a", 0, 0, 0], ["Ir", "2g", 0, 0.5, 0.6257], ["Au", "1b", 0.5, 0.5, 0], ["Sn", "1c", 0.5, 0.5, 0.5], ["Sn", "1d", 0, 0, 0.5], ["Sn", "2g", 0, 0.5, 0.8689]], "relaxed_in": "r²SCAN", "starting_structure": "a calculated one from the Alexandria database"}, "ground_state": {"method": "r²SCAN", "program": "dft", "energy_above_hull_meV_per_atom": 67, "magnetic_order": "none"}, "notes_on_the_results": {"notes": ["The plasma frequency is 4.39 eV in the ab plane and 2.23 along c, with a root mean square of 3.81.", "The resistivity times λ is 12.6 × 10⁻¹⁶ Ω m² in the ab plane and 42.1 along c, with a harmonic mean of 16.4."]}, "run_times": {"this_property": ["r²SCAN single point with band energies (10 atoms, 196 k-points, bands at 40 k-points): 37 s on 4 vCPUs (AMD EPYC).", "r²SCAN single point with band energies, 4 runs (10 atoms, 196 k-points): from 15 s (bands at 98 k-points) to 69 s (bands at 320 k-points) on 16 vCPUs, summing to 2.6 min.", "BoltzTraP2, band interpolation and Boltzmann transport, 3 runs (10 atoms, 8 bands): from 3 s (40 irreducible k-points) to 5 s (228 irreducible k-points) on 4 vCPUs (AMD EPYC), summing to 12 s.", "Together these used 45 vCPU-minutes."]}}